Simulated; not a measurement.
{"formula": "AgVF6", "space_group": "R-3", "property": "effective masses", "method": {"name": "r²SCAN without spin–orbit coupling or phonons, as the bare bands' conductivity masses, averaged over each edge's carriers at 300 K", "program": "The DFT code and BoltzTraP2 26.3.1"}, "notes": ["A carrier's mass is the harmonic mean over directions.", "The distance to the next band is the least at one k-point, among the states within 0.1 eV of the edge.", "Coordinates of k are in the reciprocal axes of the conventional cell.", "The remaining notes are on the crystal's structure and ground state.", "r²SCAN puts Cu's and Ag's filled d levels too high, so such a compound's gap is typically 1 to 2 eV too narrow, and can close."], "caution": "Some of these results are doubtful; see the notes after them.", "structure": {"cell": {"a": 5.138, "c": 14.58}, "sites": [["Ag", "3a", 0, 0, 0], ["V", "3b", 0, 0, 0.5], ["F", "18f", -0.0188, 0.2741, 0.5712]], "relaxed_in": "r²SCAN", "starting_structure": "a calculated one from the Alexandria database"}, "values": {"electron_mass_mₑ": 10, "electron_masses_by_direction_mₑ": {"in the ab plane": 8.8, "along c": 16}, "electron_density_of_states_mass_mₑ": 21, "effective_density_of_conduction_states_at_300_K_per_cm3": 2.5e+21, "conduction_bottom_at": "zone-boundary point k = (0.5, 0, 0.5)", "distance_to_the_next_conduction_band_eV": 0.01, "hole_mass_mₑ": 3.7, "hole_masses_by_direction_mₑ": {"in the ab plane": 3.5, "along c": 4.1}, "hole_density_of_states_mass_mₑ": 14, "effective_density_of_valence_states_at_300_K_per_cm3": 1.3e+21, "valence_top_at": "zone-boundary point k = (0.5, 0, 0.5)", "distance_to_the_next_valence_band_eV": 0.0}, "ground_state": {"method": "r²SCAN", "program": "dft", "energy_above_hull_meV_per_atom": 0, "magnetic_order": "none"}, "notes_on_the_results": {"notes": ["The gap of these bands, 1.20 eV, is well under HSE06's with spin–orbit coupling, 2.16, so their edges may be other states than the real ones, or have other shapes."], "on_the_method": {"known_error": "We have no test on bands as narrow as its electrons' and holes', whose masses depend strongly on the functional, and whose real carriers often hop as small polarons."}}, "run_times": {"this_property": ["r²SCAN single point with band energies (8 atoms, 98 k-points, bands at 78 k-points): 10 s on 4 vCPUs (Intel Xeon).", "r²SCAN single point with band energies, 4 runs (8 atoms, 98 k-points): from 5 s (bands at 320 k-points) to 7 s (bands at 270 k-points) on 16 vCPUs, summing to 23 s.", "BoltzTraP2, band interpolation and Boltzmann transport (8 atoms, 5 bands, 602 irreducible k-points): 10 s on 4 vCPUs (Intel Xeon).", "Together these used 7.5 vCPU-minutes."]}}